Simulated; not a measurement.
{"material": "Pb(001) on LiTaO₃(10−10) (lithium niobate structure)", "family": "metal films on oxides and halides", "design": {"metal": "Pb(001)", "substrate": "LiTaO3(10-10)"}, "interface": "Pb(001) on LiTaO₃(10−10) (lithium niobate structure)", "metal_structure": "fcc", "model": "A clean film on a clean face, at 0 K. It is strained to a common cell with at least six of its atoms to a layer, and never to a smaller one or a multiple of that, even where the two lattices match, so it usually meets the face at many different sites. The work of adhesion is the work to part them, or twice the metal's surface energy if that is less. The contact angle follows from it by the Young–Dupré equation.", "method": "r²SCAN+rVV10 with PAW at 450 eV, in the DFT code. The learned potential PET-MAD searched for the face's reconstruction and the film's placing, and DFT relaxed the lowest that it found, with the ceramic's lower half held and the film's outer layers rigid. There is no dipole correction. Each material's crystal and surface energy, and an insulator's band edges, were calculated once beforehand, and aren't among this design's timed runs.", "check_against_measurements": {"summary": "The work of adhesion was compared with published wetting, mostly read at second hand (Harding 1970, Ogino 1973, Li 1992, Gladkikh 2015, and others). Nearly all is of liquid drops, whose works were divided by 0.78, the median ratio of the liquids' measured tensions to the calculated surface energies. On 46 pairs, changes were 0.73 J/m² off, against 0.84 for predicting none, but changes of substrate alone were no better than predicting none, and Fe, Co and Ni on silica came out about 1 J/m² too low. So the least change is supported only for a change of metal. A single contact angle, fitted to all pairs, does better, at 0.60. Pairs that reacted in the laboratory were left out, though some are allowed here, such as Ti on MgO. The angle was not scored, and the height and the barrier are unchecked. Three pairs that were found later, on Y₂O₃ and BaTiO₃, were missed by 0.4 to 0.6 J/m², and leave those figures nearly as they are. Only 16 of the listed crystals were compared, so the rest are unchecked, as are films of Sb, Bi and compounds.", "properties": {"work of adhesion": {"bar": "missed, with an error in a change of 0.73 J/m² where at most 0.45 was allowed, and 73% of signs right where 80% were needed", "least_change_taken_as_resolved": "0.8 J/m²"}}, "failed": {"a work of adhesion's change between two substrates": "an error in a change of 0.68 J/m², against a bar of 0.45 and 0.60 for predicting no change"}}, "warnings": ["A barrier below about 1 eV may be no barrier at all, since r²SCAN's Fermi level stops near its own conduction edge, which lies up to 0.8 eV below HSE06's.", "There is no Hubbard U, and no spin unless the metal is a magnet, so electrons that pass to the oxide's cations are poorly described."], "work_of_adhesion_J_per_m2": 0.28, "work_to_part_J_per_m2": 0.28, "work_to_part_before_sides_relax_J_per_m2": 0.29, "work_to_part_by_PET_MAD_J_per_m2": 0.17, "given_back_as_sides_relax_J_per_m2": {"film": 0.0, "ceramic": 0.01}, "contact_angle_degrees": 114, "metal_surface_energy_J_per_m2": 0.47, "ceramic_surface_energy_mean_of_both_faces_J_per_m2": 1.66, "first_layer_above_highest_ceramic_atom_angstrom": 2.62, "first_layer_to_nearest_ceramic_atom": {"Pb–O": {"least_angstrom": 2.78, "mean_angstrom": 3.45, "film_atoms": 12, "film_atoms_near_the_least": 4, "near_means_within_angstrom": 0.35}, "Pb–Li": {"least_angstrom": 3.55, "mean_angstrom": 3.91, "film_atoms": 12, "film_atoms_near_the_least": 6, "near_means_within_angstrom": 0.35}, "Pb–Ta": {"least_angstrom": 4.22, "mean_angstrom": 4.46, "film_atoms": 12, "film_atoms_near_the_least": 8, "near_means_within_angstrom": 0.35}}, "in_the_top_angstrom_of_a_cell_of_the_bare_face": "4 O and 2 Li", "area_angstrom2": 140.8, "film_principal_strains": [-0.0178, -0.0264], "angle_as_laid_between_film_shortest_in_plane_bond_and_face_shortest_repeat_degrees": 0.0, "k_mesh": [3, 2, 1], "electron_barrier_with_HSE06_edges_eV": 0.75, "ceramic_HSE06_gap_on_its_mesh_eV": 5.48, "barrier_range_over_the_middle_atoms_eV": 1.17, "barrier_definition": "The bulk's HSE06 conduction edge, lined up on the electrostatic potential at the slab's middle atoms, less the slab's r²SCAN+rVV10 Fermi level. The range is the span of those atoms' line-ups. That span is between single sites of a thin, relaxed slab, and isn't the mean's error. In 173 test designs the innermost atoms alone moved the mean by at most about 0.25 eV.", "bulk_HSE06_and_r2SCAN_edges_seconds_on_16_CPUs": 25, "crystals": ["LiTaO₃ is indexed in R3c, with a = 5.116 Å, c = 13.763 Å, as DFT relaxed it. It started from the Crystallography Open Database's entry 2101846, which PET-MAD relaxed first."], "structure_relaxed_by_PET_MAD": {"cell_angstrom": [[-3.565, 9.59, 0.0], [-12.901, -4.795, 0.0], [0.0, 0.0, 30.891]], "elements": ["O", "O", "O", "O", "O", "O", "O", "O", "Li", "Li", "Li", "Li", "Ta", "Ta", "Ta", "Ta", "O", "O", "O", "O", "O", "O", "O", "O", "O", "O", "O", "O", "Li", "Li", "Li", "Li", "Ta", "Ta", "Ta", "Ta", "O", "O", "O", "O", "O", "O", "O", "O", "O", "O", "O", "O", "Li", "Li", "Li", "Li", "Ta", "Ta", "Ta", "Ta", "O", "O", "O", "O", "O", "O", "O", "O", "O", "O", "O", "O", "Li", "Li", "Li", "Li", "Ta", "Ta", "Ta", "Ta", "O", "O", "O", "O", "O", "O", "O", "O", "O", "O", "O", "O", "Li", "Li", "Li", "Li", "Ta", "Ta", "Ta", "Ta", "O", "O", "O", "O", "O", "O", "O", "O", "O", "O", "O", "O", "Li", "Li", "Li", "Li", "Ta", "Ta", "Ta", "Ta", "O", "O", "O", "O", "Pb", "Pb", "Pb", "Pb", "Pb", "Pb", "Pb", "Pb", "Pb", "Pb", "Pb", "Pb", "Pb", "Pb", "Pb", "Pb", "Pb", "Pb", "Pb", "Pb", "Pb", "Pb", "Pb", "Pb", "Pb", "Pb", "Pb", "Pb", "Pb", "Pb", "Pb", "Pb", "Pb", "Pb", "Pb", "Pb", "Pb", "Pb", "Pb", "Pb", "Pb", "Pb", "Pb", "Pb", "Pb", "Pb", "Pb", "Pb"], "positions_angstrom": [[-14.288, -0.324, 5.5], [-16.07, 4.471, 5.5], [-6.363, -1.895, 5.5], [-8.145, 2.9, 5.5], [-5.072, 1.772, 6.428], [-6.854, 6.567, 6.428], [-10.917, -2.257, 6.429], [-12.699, 2.538, 6.429], [-4.537, -1.643, 6.149], [-6.32, 3.152, 6.149], [-14.524, 5.474, 6.149], [-12.741, 0.679, 6.149], [-10.691, 6.73, 6.781], [-8.908, 1.935, 6.781], [-0.813, -0.092, 6.781], [-2.596, 4.704, 6.781], [-9.426, 0.166, 6.499], [-11.209, 4.961, 6.499], [-2.361, 0.91, 6.499], [-4.143, 5.705, 6.499], [-8.408, -1.944, 7.792], [-10.19, 2.851, 7.792], [-2.968, 3.173, 7.793], [-4.751, 7.968, 7.793], [-12.737, -3.861, 8.012], [-14.519, 0.934, 8.012], [-7.499, 1.798, 8.012], [-9.281, 6.593, 8.012], [-1.18, 2.362, 8.211], [-2.962, 7.157, 8.211], [-7.583, -0.162, 8.21], [-9.366, 4.633, 8.21], [-3.961, 1.321, 7.727], [-5.744, 6.116, 7.727], [-10.369, -1.19, 7.727], [-12.152, 3.605, 7.727], [-4.291, -0.567, 7.999], [-6.073, 4.228, 7.999], [-11.852, 0.025, 8.0], [-13.634, 4.82, 8.0], [-5.011, 1.967, 9.244], [-6.793, 6.762, 9.244], [-10.742, -2.364, 9.244], [-12.524, 2.431, 9.244], [-9.138, 0.026, 9.415], [-10.92, 4.821, 9.415], [-2.234, 1.204, 9.415], [-4.017, 5.999, 9.415], [-8.635, -3.21, 9.463], [-10.417, 1.586, 9.463], [-2.185, -0.812, 9.463], [-3.967, 3.983, 9.463], [-11.43, -4.249, 9.463], [-13.212, 0.546, 9.463], [-4.98, -1.851, 9.463], [-6.762, 2.944, 9.463], [-13.529, -1.327, 9.662], [-15.312, 3.468, 9.662], [-6.443, -0.639, 9.662], [-8.226, 4.156, 9.662], [-12.727, -3.634, 10.783], [-14.506, 1.167, 10.78], [-7.344, 1.632, 10.782], [-9.12, 6.423, 10.78], [-3.999, -0.813, 10.857], [-5.781, 3.985, 10.855], [-11.79, 0.401, 10.857], [-13.571, 5.195, 10.853], [-5.158, 0.776, 10.698], [-6.944, 5.573, 10.698], [-11.628, -1.555, 10.694], [-13.417, 3.234, 10.697], [-8.071, -0.258, 10.874], [-9.854, 4.534, 10.871], [-1.611, 2.117, 10.873], [-3.397, 6.917, 10.872], [-8.396, -2.155, 11.106], [-10.189, 2.641, 11.114], [-3.101, 3.337, 11.106], [-4.888, 8.129, 11.109], [-9.206, 0.375, 12.344], [-10.984, 5.177, 12.346], [-2.056, 0.897, 12.345], [-3.833, 5.691, 12.344], [-13.608, -1.42, 12.36], [-15.388, 3.373, 12.36], [-6.566, -0.616, 12.361], [-8.348, 4.177, 12.366], [-3.735, 9.576, 12.279], [-1.946, 4.783, 12.264], [-6.596, -2.489, 12.244], [-8.381, 2.297, 12.266], [-6.246, 8.572, 12.557], [-4.454, 3.772, 12.549], [-9.146, -3.368, 12.552], [-10.933, 1.415, 12.558], [-5.215, 1.916, 12.557], [-7.005, 6.71, 12.576], [-10.932, -2.449, 12.544], [-12.72, 2.331, 12.578], [-4.032, -0.447, 13.94], [-5.812, 4.335, 13.933], [-11.59, 0.102, 13.941], [-13.38, 4.917, 13.931], [-8.458, -2.251, 13.788], [-10.225, 2.522, 13.792], [-3.205, 3.386, 13.791], [-4.986, 8.186, 13.787], [-8.43, -0.398, 14.089], [-10.201, 4.372, 14.052], [-1.985, 1.991, 14.085], [-3.765, 6.795, 14.064], [-12.236, -1.614, 13.565], [-14.023, 3.198, 13.576], [-5.651, 0.421, 13.569], [-7.424, 5.205, 13.575], [-13.013, -2.658, 14.83], [-14.825, 2.196, 14.86], [-6.906, 0.69, 14.846], [-8.684, 5.435, 14.868], [-16.671, 5.933, 17.481], [-13.446, 7.084, 17.582], [-10.238, 8.266, 17.608], [-19.873, 4.692, 17.596], [-15.452, 2.714, 17.525], [-12.236, 3.91, 17.648], [-9.0, 5.124, 17.499], [-18.687, 1.514, 17.645], [-17.918, 9.102, 17.575], [-14.637, 10.306, 17.563], [-11.426, 11.477, 17.493], [-21.107, 7.88, 17.542], [-18.902, 6.887, 19.984], [-15.674, 8.092, 19.966], [-12.459, 9.294, 19.98], [-9.221, 10.494, 19.968], [-17.705, 3.706, 20.018], [-14.479, 4.912, 20.021], [-11.269, 6.087, 20.03], [-8.005, 7.297, 20.027], [-16.533, 0.486, 20.005], [-13.278, 1.699, 20.002], [-10.06, 2.885, 20.006], [-6.836, 4.077, 19.998], [-16.705, 5.905, 22.914], [-13.48, 7.104, 22.914], [-10.254, 8.303, 22.914], [-19.93, 4.707, 22.914], [-15.516, 2.709, 22.914], [-12.291, 3.907, 22.914], [-9.066, 5.106, 22.914], [-18.742, 1.51, 22.914], [-17.893, 9.102, 22.914], [-14.668, 10.301, 22.914], [-11.442, 11.5, 22.914], [-21.118, 7.903, 22.914], [-18.911, 6.904, 25.391], [-15.686, 8.103, 25.391], [-12.461, 9.302, 25.391], [-9.236, 10.501, 25.391], [-17.723, 3.708, 25.391], [-14.498, 4.906, 25.391], [-11.273, 6.105, 25.391], [-8.048, 7.304, 25.391], [-16.535, 0.511, 25.391], [-13.31, 1.71, 25.391], [-10.085, 2.908, 25.391], [-6.859, 4.107, 25.391]]}, "structure_relaxed_by_DFT": {"cell_angstrom": [[-3.565, 9.59, 0.0], [-12.901, -4.795, 0.0], [0.0, 0.0, 30.891]], "elements": ["O", "O", "O", "O", "O", "O", "O", "O", "Li", "Li", "Li", "Li", "Ta", "Ta", "Ta", "Ta", "O", "O", "O", "O", "O", "O", "O", "O", "O", "O", "O", "O", "Li", "Li", "Li", "Li", "Ta", "Ta", "Ta", "Ta", "O", "O", "O", "O", "O", "O", "O", "O", "O", "O", "O", "O", "Li", "Li", "Li", "Li", "Ta", "Ta", "Ta", "Ta", "O", "O", "O", "O", "O", "O", "O", "O", "O", "O", "O", "O", "Li", "Li", "Li", "Li", "Ta", "Ta", "Ta", "Ta", "O", "O", "O", "O", "O", "O", "O", "O", "O", "O", "O", "O", "Li", "Li", "Li", "Li", "Ta", "Ta", "Ta", "Ta", "O", "O", "O", "O", "O", "O", "O", "O", "O", "O", "O", "O", "Li", "Li", "Li", "Li", "Ta", "Ta", "Ta", "Ta", "O", "O", "O", "O", "Pb", "Pb", "Pb", "Pb", "Pb", "Pb", "Pb", "Pb", "Pb", "Pb", "Pb", "Pb", "Pb", "Pb", "Pb", "Pb", "Pb", "Pb", "Pb", "Pb", "Pb", "Pb", "Pb", "Pb", "Pb", "Pb", "Pb", "Pb", "Pb", "Pb", "Pb", "Pb", "Pb", "Pb", "Pb", "Pb", "Pb", "Pb", "Pb", "Pb", "Pb", "Pb", "Pb", "Pb", "Pb", "Pb", "Pb", "Pb"], "positions_angstrom": [[-14.288, -0.324, 5.5], [-16.07, 4.471, 5.5], [-6.363, -1.895, 5.5], [-8.145, 2.9, 5.5], [-5.072, 1.772, 6.428], [-6.854, 6.567, 6.428], [-10.917, -2.257, 6.429], [-12.699, 2.538, 6.429], [-4.537, -1.643, 6.149], [-6.32, 3.152, 6.149], [-14.524, 5.474, 6.149], [-12.741, 0.679, 6.149], [-10.691, 6.73, 6.781], [-8.908, 1.935, 6.781], [-0.813, -0.092, 6.781], [-2.596, 4.704, 6.781], [-9.426, 0.166, 6.499], [-11.209, 4.961, 6.499], [-2.361, 0.91, 6.499], [-4.143, 5.705, 6.499], [-8.408, -1.944, 7.792], [-10.19, 2.851, 7.792], [-2.968, 3.173, 7.793], [-4.751, 7.968, 7.793], [-12.737, -3.861, 8.012], [-14.519, 0.934, 8.012], [-7.499, 1.798, 8.012], [-9.281, 6.593, 8.012], [-1.18, 2.362, 8.211], [-2.962, 7.157, 8.211], [-7.583, -0.162, 8.21], [-9.366, 4.633, 8.21], [-3.961, 1.321, 7.727], [-5.744, 6.116, 7.727], [-10.369, -1.19, 7.727], [-12.152, 3.605, 7.727], [-4.291, -0.567, 7.999], [-6.073, 4.228, 7.999], [-11.852, 0.025, 8.0], [-13.634, 4.82, 8.0], [-5.011, 1.967, 9.244], [-6.793, 6.762, 9.244], [-10.742, -2.364, 9.244], [-12.524, 2.431, 9.244], [-9.138, 0.026, 9.415], [-10.92, 4.821, 9.415], [-2.234, 1.204, 9.415], [-4.017, 5.999, 9.415], [-8.635, -3.21, 9.463], [-10.417, 1.586, 9.463], [-2.185, -0.812, 9.463], [-3.967, 3.983, 9.463], [-11.43, -4.249, 9.463], [-13.212, 0.546, 9.463], [-4.98, -1.851, 9.463], [-6.762, 2.944, 9.463], [-13.529, -1.327, 9.662], [-15.312, 3.468, 9.662], [-6.443, -0.639, 9.662], [-8.226, 4.156, 9.662], [-12.726, -3.634, 10.77], [-14.511, 1.152, 10.775], [-7.341, 1.633, 10.77], [-9.131, 6.432, 10.775], [-3.981, -0.809, 10.82], [-5.764, 3.982, 10.825], [-11.775, 0.409, 10.819], [-13.562, 5.207, 10.824], [-5.185, 0.762, 10.716], [-6.954, 5.558, 10.708], [-11.658, -1.564, 10.712], [-13.437, 3.236, 10.708], [-8.079, -0.274, 10.89], [-9.861, 4.528, 10.889], [-1.628, 2.123, 10.889], [-3.407, 6.912, 10.89], [-8.396, -2.162, 11.083], [-10.163, 2.633, 11.076], [-3.103, 3.343, 11.082], [-4.871, 8.152, 11.076], [-9.219, 0.358, 12.328], [-11.013, 5.146, 12.324], [-2.079, 0.9, 12.329], [-3.874, 5.692, 12.324], [-13.557, -1.419, 12.306], [-15.334, 3.366, 12.306], [-6.528, -0.584, 12.309], [-8.305, 4.215, 12.305], [-3.716, 9.556, 12.32], [-1.944, 4.774, 12.36], [-6.598, -2.481, 12.348], [-8.364, 2.32, 12.324], [-6.236, 8.56, 12.552], [-4.47, 3.761, 12.556], [-9.162, -3.374, 12.559], [-10.927, 1.432, 12.55], [-5.196, 1.906, 12.565], [-6.944, 6.697, 12.514], [-10.922, -2.439, 12.558], [-12.684, 2.372, 12.519], [-4.037, -0.516, 13.902], [-5.83, 4.29, 13.911], [-11.618, 0.146, 13.902], [-13.411, 4.927, 13.908], [-8.37, -2.259, 13.729], [-10.151, 2.548, 13.727], [-3.143, 3.439, 13.729], [-4.918, 8.223, 13.727], [-8.467, -0.436, 14.225], [-10.264, 4.379, 14.194], [-2.031, 1.989, 14.213], [-3.804, 6.758, 14.207], [-12.241, -1.601, 13.575], [-14.007, 3.17, 13.56], [-5.649, 0.408, 13.583], [-7.426, 5.23, 13.557], [-13.067, -2.645, 14.787], [-14.803, 2.061, 14.732], [-6.949, 0.662, 14.797], [-8.76, 5.542, 14.728], [-16.68, 5.866, 17.398], [-13.458, 7.095, 17.403], [-10.235, 8.275, 17.418], [-19.896, 4.704, 17.4], [-15.527, 2.725, 17.477], [-12.247, 3.902, 17.455], [-9.066, 5.093, 17.458], [-18.701, 1.515, 17.45], [-17.892, 9.106, 17.405], [-14.652, 10.293, 17.389], [-11.452, 11.537, 17.402], [-21.105, 7.89, 17.378], [-18.915, 6.897, 19.734], [-15.678, 8.091, 19.722], [-12.461, 9.29, 19.727], [-9.229, 10.493, 19.711], [-17.744, 3.7, 19.812], [-14.482, 4.901, 19.807], [-11.289, 6.106, 19.78], [-8.04, 7.301, 19.774], [-16.537, 0.47, 19.759], [-13.3, 1.689, 19.755], [-10.092, 2.87, 19.804], [-6.843, 4.095, 19.786], [-16.701, 5.897, 22.49], [-13.476, 7.096, 22.49], [-10.251, 8.294, 22.49], [-19.927, 4.698, 22.49], [-15.513, 2.7, 22.49], [-12.288, 3.899, 22.49], [-9.063, 5.098, 22.49], [-18.738, 1.501, 22.49], [-17.89, 9.094, 22.49], [-14.664, 10.292, 22.49], [-11.439, 11.491, 22.49], [-21.115, 7.895, 22.49], [-18.908, 6.896, 24.967], [-15.683, 8.095, 24.967], [-12.458, 9.294, 24.967], [-9.233, 10.492, 24.967], [-17.72, 3.699, 24.967], [-14.495, 4.898, 24.967], [-11.27, 6.097, 24.967], [-8.044, 7.296, 24.967], [-16.532, 0.502, 24.967], [-13.306, 1.701, 24.967], [-10.081, 2.9, 24.967], [-6.856, 4.099, 24.967]]}, "run_times": ["search of a film's placings with PET-MAD (168 atoms): 239 s on 16 vCPUs (Intel Xeon).", "r²SCAN+rVV10 relaxation of a slab, 5 runs (48 to 168 atoms): 55 to 634 s each on 16 vCPUs (AMD EPYC).", "r²SCAN+rVV10 levels of a slab (168 atoms): 208 s on 16 vCPUs (Intel Xeon)."]}